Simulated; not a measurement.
{"formula": "Al2Ti7O15", "space_group": "C2/m", "property": "lattice thermal conductivity", "of": {"temperature_K": 300}, "method": {"name": "harmonic phonons by finite displacements in r²SCAN+U", "program": "Our DFT code for the forces and phonopy 4.13 for the interpolation, with our own scripts for the force constants and sums", "known_error": "In our tests of r²SCAN, 11 of 136 crystals with a measured structure had an imaginary mode, and in 7 crystals whose lowest mode was at 20i to 73i cm⁻¹, VASP's lay within 9 cm⁻¹ of it."}, "notes": ["The electrons are smeared by 0.15 eV, which weakens any anomaly that comes from the Fermi surface.", "r²SCAN can invent an imaginary mode in a magnetic metal: in our test it gave a stable ferromagnet (hcp Co) a large one, in two programs.", "The k-points can move a metal's low modes far: in our tests a denser mesh raised one by half in one metal, and made a large imaginary one real in another.", "The spectrum is that of this magnetic state, and weak moments that the real metal lacks could hide an instability.", "Wavevectors q are in the reciprocal axes of the conventional cell.", "The remaining notes are on the crystal's structure and ground state.", "r²SCAN+U can choose the wrong magnetic order, or give one to a crystal that really has none.", "A U can give moments to a compound with one d electron that really has none, as it does the metal SrVO₃, and VO₂, whose ions really pair."], "caution": "Some of these results are doubtful; see the notes after them.", "structure": {"cell": {"a": 18.06, "b": 2.984, "c": 9.484, "beta": 98.8}, "sites": [["Al", "4i", 0.1586, 0, 0.723], ["Ti", "2a", 0, 0, 0], ["Ti", "4i", 0.1884, 0, 0.3843], ["Ti", "4i", 0.3219, 0, 0.9525], ["Ti", "4i", 0.4907, 0, 0.6511], ["O", "2c", 0, 0, 0.5], ["O", "4i", 0.0074, 0, 0.2121], ["O", "4i", 0.1878, 0, 0.1869], ["O", "4i", 0.2003, 0, 0.9072], ["O", "4i", 0.2259, 0, 0.6017], ["O", "4i", 0.3829, 0, 0.6076], ["O", "4i", 0.3924, 0, 0.3047], ["O", "4i", 0.4255, 0, 0.9907]], "relaxed_in": "r²SCAN+U (U = 1.4 eV on Ti)", "starting_structure": "a measured one from the Crystallography Open Database"}, "values": {"conductivity_W_per_m_K": null}, "ground_state": {"method": "r²SCAN+U", "program": "our DFT code", "energy_above_hull_meV_per_atom": 13, "magnetic_order": "antiferromagnetic", "kind_of_order_is_decided_in_this_method": false}, "notes_on_the_results": {"notes": ["No conductivity was calculated, since the Boltzmann equation needs every phonon to be real.", "The imaginary modes weren't calculated again with more k-points, although too few can make one where the bands are steep.", "There are imaginary modes at 6 of the 12 wavevectors that were calculated. The lowest calculated mode is 1235i cm⁻¹ at q = (1/2, 1/2, 1/2). It has 93% of its kinetic energy on O, and moves the atoms mostly along b. O moves furthest. So the crystal, as calculated, would distort at 0 K. But the noise in the force constants is put at 0.97 eV/Å², far above the usual. With a Hubbard U that can mean that the slightest shifts rearrange the electrons, so that the forces aren't proportional to them. The size of that frequency then means little.", "With a Hubbard U, so large an imaginary mode, beside unusually noisy force constants, probably means that the electrons' calculated state is itself unstable, or nearly so, to an order of charges or orbitals that its cell or symmetry leaves out. It then doesn't show that the real crystal distorts. So none of its frequencies counts as a value.", "The remaining notes are on the crystal's structure and ground state.", "The magnetic order is undecided, since the lowest states are too close to rank with confidence.", "The crystal comes out as a metal with its U, which suits insulators: a U favours moments, and an order of charges or orbitals that would open a gap can be missed."]}, "run_times": {"this_property": ["Our DFT code, r²SCAN+U single point, 258 runs (spin-polarised): from 2.0 min (48 atoms, 72 k-points) to 27 min (144 atoms, 24 k-points) on 16 vCPUs, summing to 24 h.", "Our DFT code, r²SCAN+U single point, 109 runs (288 atoms, 12 k-points, spin-polarised): 7.5 to 18 min each on 32 vCPUs (AMD EPYC), summing to 23 h.", "phonopy, phonon spectrum and thermal properties from given force constants (24 atoms): 4 s on 4 vCPUs (AMD EPYC).", "phonopy, phonon density of states from given force constants (24 atoms): 2 s on 4 vCPUs (AMD EPYC).", "Together these used 1116 vCPU-hours."]}}